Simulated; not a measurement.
{"formula": "BiCo2F9", "space_group": "C2", "property": "lattice thermal conductivity", "of": {"temperature_K": 300}, "method": {"name": "harmonic phonons by finite displacements in r²SCAN+U", "program": "Our DFT code for the forces and phonopy 4.13 for the interpolation, with our own scripts for the force constants and sums", "known_error": "In our tests of r²SCAN, 11 of 136 crystals with a measured structure had an imaginary mode, and in 7 crystals whose lowest mode was at 20i to 73i cm⁻¹, VASP's lay within 9 cm⁻¹ of it."}, "notes": ["Wavevectors q are in the reciprocal axes of the conventional cell.", "The vibrations are calculated without spin–orbit coupling, which can shift them with such heavy atoms.", "The remaining notes are on the crystal's structure and ground state.", "In our tests on five chlorides and bromides, the gap in r²SCAN with a U was up to 1.5 eV too narrow. We have tested no fluoride, whose gap may be several eV too narrow.", "r²SCAN+U can choose the wrong magnetic order, or give one to a crystal that really has none.", "With a U, an order of the d orbitals can distort a crystal far more than it really does."], "caution": "Some of these results are doubtful; see the notes after them.", "values": {"conductivity_W_per_m_K": null}, "structure": {"cell": {"a": 8.575, "b": 5.222, "c": 7.346, "beta": 90.66}, "sites": [["Bi", "2a", 0, 0, 0], ["Co", "4c", 0.1688, 0.4986, 0.3539], ["F", "2b", 0, 0.6259, 0.5], ["F", "4c", 0.0213, 0.3375, 0.2079], ["F", "4c", 0.1612, 0.7841, 0.1806], ["F", "4c", 0.1749, 0.8499, 0.8032], ["F", "4c", 0.1907, 0.1859, 0.5063]], "relaxed_in": "r²SCAN+U (U = 2.3 eV on Co)", "starting_structure": "a calculated one, made by putting other elements into a structure from the Materials Project or the Crystallography Open Database and relaxing it with the learned potential PET-OMat"}, "ground_state": {"method": "r²SCAN+U", "program": "our DFT code", "energy_above_hull_meV_per_atom": 44, "magnetic_order": "antiferromagnetic"}, "notes_on_the_results": {"notes": ["No conductivity was calculated, since the Boltzmann equation needs every phonon to be real.", "There are imaginary modes at 1 of the 6 wavevectors that were calculated. The lowest calculated mode is 14i cm⁻¹ at the zone-boundary point q = (1, 0, 0). It has 51% of its kinetic energy on Bi, 37% on F and 12% on Co. F moves furthest. So the crystal would probably distort at 0 K, unless zero-point motion prevents it. Heat can make such a structure stable, which harmonic phonons can't show.", "Its d or f orbitals are ordered, and how its modes split depends on which of their states the search found.", "The remaining notes are on the crystal's structure and ground state.", "The crystal's relaxation began in space group P321 with 12 atoms in the primitive cell, and didn't keep that symmetry."]}, "run_times": {"this_property": ["Our DFT code, r²SCAN+U single point, 166 runs (spin-polarised): from 23 s (12 atoms, 144 k-points) to 87 s (24 atoms, 72 k-points) on 16 vCPUs (AMD EPYC), summing to 2.2 h.", "Our DFT code, PBEsol+U single point, 4 runs (12 atoms, spin-polarised): from 12 s (36 k-points, light settings) to 23 s (63 k-points) on 4 vCPUs (AMD EPYC), summing to 68 s.", "Our DFT code, PBEsol+U search for the lowest filling of the orbitals, 2 runs (12 atoms, 18 k-points, spin-polarised, light settings): 16 to 34 s each on 4 vCPUs (AMD EPYC).", "Our DFT code, PBEsol+U relaxation, 3 runs (12 atoms, spin-polarised): from 34 s (63 k-points, 9 steps) to 41 s (64 k-points, 7 steps) on 16 vCPUs (AMD EPYC), summing to 1.9 min.", "Our DFT code, PBEsol+U single point with band energies, 2 runs (12 atoms, 245 k-points, spin-polarised): 31 s (bands at 98 k-points) and 42 s (bands at 181 k-points) on 16 vCPUs (AMD EPYC).", "Our DFT code, PBEsol+U DFPT permittivity and Born charges with their ground state (12 atoms, 84 k-points, 336-point k-mesh for the field's response in a reduced basis, 672-point k-mesh for the sum of the electric susceptibility, spin-polarised): 5.5 min on 16 vCPUs (AMD EPYC).", "phonopy, phonon spectrum and thermal properties from given force constants (12 atoms): 4 s on 4 vCPUs (AMD EPYC).", "phonopy, phonon density of states from given force constants (12 atoms): 3 s on 4 vCPUs (AMD EPYC).", "Together these used 38 vCPU-hours."]}}